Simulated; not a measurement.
{"formula": "AgAlTeS", "space_group": "I2_12_12_1", "property": "band gap", "method": {"name": "HSE06, without phonons or spin–orbit coupling, but for the values that name the coupling", "program": "dft", "known_error": "In our tests on 80 compounds of Cu or Ag, HSE06 missed the measured gap by 0.35 eV on average, and was usually too narrow."}, "notes": ["The change that spin–orbit coupling makes to the gap is from HSE06 made self-consistent with it.", "Coordinates of k are in the reciprocal axes of the conventional cell."], "values": {"band_gap_eV": 1.91, "gap_type": "indirect", "valence_top_at": "zone-boundary point k = (0, 0, 1)", "conduction_bottom_at": "Γ", "least_direct_gap_eV": 2.13, "least_direct_gap_at": "Γ", "band_gap_with_spin_orbit_eV": 1.89, "least_direct_gap_with_spin_orbit_eV": 2.02}, "structure": {"cell": {"a": 5.844, "b": 6.264, "c": 11.018}, "sites": [["Ag", "4c", 0, 0.25, 0.0933], ["Al", "4c", 0, 0.25, 0.6125], ["Te", "4a", 0.2596, 0, 0.25], ["S", "4b", 0.25, 0.5547, 0]], "relaxed_in": "r²SCAN+rVV10", "starting_structure": "a calculated one from the Open Quantum Materials Database"}, "ground_state": {"method": "r²SCAN+rVV10", "program": "dft", "energy_above_hull_meV_per_atom": 66, "band_gap_eV": 1.44, "band_gap_with_spin_orbit_eV": 1.42, "magnetic_order": "none"}, "run_times": {"this_property": ["HSE06 single point with band energies (8 atoms, 75 k-points, bands at 5 k-points): 28 s on 16 vCPUs (AMD EPYC).", "HSE06 single point (8 atoms, 16 k-points): 9 s on 16 vCPUs (AMD EPYC).", "HSE06+SOC single point (8 atoms, 16 k-points): 30 s on 16 vCPUs (AMD EPYC).", "Together these used 18 vCPU-minutes."]}}